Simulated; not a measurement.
{"property": "capture of carriers at a defect's level", "host": "zinc-blende GaAs", "formula": "GaAs", "space_group": "F-43m", "defect": "Te on a site of As next to a vacancy of As", "symbol": "Te_As–v_As", "level": "(+2/+1)", "series": ["Capture at the levels of Te_As–v_As in zinc-blende GaAs", "Capture at the (+2/+1) level of Te_As in zinc-blende GaAs, alone and with a neighbouring defect", "Capture at the (+2/+1) level of v_As in zinc-blende GaAs, alone and with a neighbouring defect"], "method": "Every value is calculated by DFT, and not measured, in our plane-wave PAW DFT code. Each is under its method's name: the screened hybrid HSE06; DD-r²SCAN, which is r²SCAN with a share of 1/ε∞ = 0.086 of unscreened exact exchange; the middle-range hybrid HISS; or plain r²SCAN, whose gap is too narrow. The cell has 216 sites, on r²SCAN's lattice, with one mean-value k-point and smooth cutoffs centred on 300 eV (HSE06 and HISS) and 360 eV (DD-r²SCAN and r²SCAN). The defect's runs and the band edges take large frozen cores for As. Each charge's start came from a search of many sites, shapes and spins in r²SCAN and HSE06, on an earlier build. HSE06 relaxed those starts. To find two states that a downhill path joins, one charge's structure is then given the other charge and relaxed. Each method relaxed both states at those spins, and followed each along the line through the minima, with closed shells kept unpolarised. Lower electronic states were searched for at both minima's structures, and not at the other points. The points take a looser SCF tolerance than the default, which moved a test's energy by under 0.2 meV. Where the carrier leaves its orbital on the defect, the difference of the two curves is extended as a straight line. Levels have Kumagai and Oba's correction (Phys. Rev. B 89, 195205), and count from that method's own band edges. The ions beyond the cell are added, as a second vibration that a point charge displaces, to the relaxation energies, Huang–Rhys factors, light, barriers and cross-sections. Cross-sections follow Alkauskas, Yan and Van de Walle (Phys. Rev. B 90, 075202), on each method's anharmonic curves. All take HSE06's electron–phonon coupling with the bands within 26 meV of the edge, uncorrected for the cell's charge, and a point charge's Sommerfeld factor at HSE06's harmonic mean mass. That analysis is by our own code. There is no spin–orbit coupling, dispersion term, vibrational entropy or narrowing of the gap by vibrations.", "lab_check": {"result": "This kind missed most of the marks that were set before it was compared with measurements. Only its levels passed. The figures are HSE06's, mostly for Si, Ge and GaN, and no gate oxide or silicon nitride was checked.", "levels": "Passed in HSE06 and DD-r²SCAN, and missed in the other two. 55 of 57 were found, and missed by 0.13 eV on average (10% of the gap), and by up to 0.67. DD-r²SCAN's missed by 0.13, HISS's by 0.18 and r²SCAN's by 0.28. Differences within a host missed by 0.14 eV, which is 90% of their mean size, though those over 0.2 eV had the right sign in 93% of pairs. The only three in oxides (Ga₂O₃ and ZnO) were all about 0.4 eV too shallow (34 to 71% of their depth). HSE06's gaps of GaN and AlN are 8% too narrow, and the other hybrids' 5 to 16% too wide. Oxides' gaps may be further off.", "relaxation_energies": "Missed. 20 were too large by 0.17 eV on average (53% of the measured mean), as an offset and not a factor, and the other hybrids' were larger still. In GaN about 0.07 eV of that comes from how the measured ones are defined. Changes within a host were good to 28%, and those over 0.1 eV had the right sign in 96% of pairs. Ten phonon energies were 37% too low, largely as they leave out the ions beyond the cell.", "light": "Missed. All 16 energies were too low, by 0.45 eV on average (17%; DD-r²SCAN's missed by 12% and HISS's by 11%) and by up to 1.3 in ZnO, though changes over 0.2 eV within a host all had the right sign. Ten widths in GaN were within 11% on average, but their order was unreliable.", "cross_sections": "Missed badly. 30 of 44 got a value. The 16 that release under three times their relaxation energy were off by a median factor of 10, and by up to 10⁵. The other 14 were off by a median factor of about 6,000, and by up to 10¹⁰ or more, nearly all too low, as were all 7 at attractive centres.", "barriers": "Missed. The cross-sections' own had a value for only 11, which missed by 0.02 eV on average, or as much as their size. Of the 16 classical barriers on the curves, 8 were under 0.1 eV, and the rest were 0.12 to 2.3 eV. So a high barrier or a small cross-section here doesn't show that the real capture is slow."}, "known_error": "A random sample, of 69 levels of 25 defects, was repeated in HSE06 in a cell about twice as large, at one k-point. In gaps over 2 eV the levels moved by 0.3% of the gap on average, the relaxation energies by 1.5% of their mean and the barriers by 5% of theirs. In narrower gaps those were 1.3%, 7% and 27%, the last mostly in a few cases. Cross-sections typically moved under twofold, but at worst by over 10⁵ (in Ge). By the later, fuller set of those repeats, about one in nine distances between the minima, and one in seven Huang–Rhys factors, moved by 10% or more. Searching 26 crossings in all coordinates changed their barriers by about 20% of their mean, and lowered 5 by over 0.1 eV. In a small cell, VASP's HSE06 repeated 172 sums of the two relaxation energies to 0.3% of their mean in the wider gaps, and to 0.5% in the narrower. In one more it ended in another electronic state, and was 55% higher. A barrier that rests on an extended curve is rough. Searching 61 defects again, with three times the random moves, found a lower state at 7 of their 183 stable charges (4%).", "definitions": "Q is the mass-weighted distance along the straight line from the higher charge's minimum (x = 0) to the lower's (x = 1). A charge's relaxation energy is its energy at the other's structure above its own minimum. Its phonon energy is from the cell's curvature along Q about that minimum, and its Huang–Rhys factor counts the phonons in its relaxation. A barrier on the curves is the least classical energy at which the two states meet, with the carrier at its band's edge. Tunnelling or a crossing off the line can make a real activation energy far lower, and a repulsive centre's field adds to it. Marcus's is (released − λ)²/4λ, for the mean relaxation energy λ, where the two are within twofold. A capture is inverted if it releases more than the final charge's relaxation energy. Light's energies are vertical ones, between the level and that band's edge. They're given where they lie in the gap and both charges keep the carrier on the defect, and don't show that it glows. A width is at half height, for a Gaussian. It takes one vibration along the line for all those in the cell, and so is narrower than they would give wherever soft and stiff ones both take part. A cross-section is for direct capture by many phonons alone, into one final structure, and is the coefficient over √(3kT/m), with the density-of-states mass. It leaves out capture through excited or hydrogen-like states, other vibrations, Auger capture and light, so a real one can be far larger. The carrier is taken to be in its band, though many oxides trap holes by themselves. A host's atom between the sites, with an empty site beside it, has sometimes just swung aside by about 1 Å, with its bonds whole. A small v is a vacancy.", "notes_with_values_in_HSE06_unless_they_name_another_method": ["Some of these results are doubtful; see the notes after them."], "band_gap_eV": {"HSE06": 1.35, "DD-r²SCAN": 1.35, "HISS": 1.72, "r²SCAN": 0.96}, "level_above_valence_band_eV": {"HSE06": 0.65, "DD-r²SCAN": 0.61, "HISS": 0.88, "r²SCAN": 0.39}, "distance_between_the_minima_u½Å": {"HSE06": 6.03, "DD-r²SCAN": 5.77, "HISS": 5.33, "r²SCAN": 6.08}, "longest_move_of_an_atom_Å": {"HSE06": 0.63, "DD-r²SCAN": 0.61, "HISS": 0.57, "r²SCAN": 0.63}, "part_of_each_relaxation_energy_from_ions_beyond_the_cell_eV": 0.01, "states": [{"charge": 2, "net_spin_μB": 0, "structure_in_HSE06": "One Te lies on a 4-fold site of As, with 4 Ga at 2.66 to 2.95 Å. A 4-fold site of As is empty, 3.74 Å from the Te. Of the host's other atoms, these have drawn together: Ga–Ga from 4.01 to 2.83 Å.", "relaxation_energy_eV": {"HSE06": 0.45, "DD-r²SCAN": 0.45, "HISS": 0.5, "r²SCAN": 0.41}, "phonon_energy_meV": {"HSE06": 11, "DD-r²SCAN": 12, "HISS": 13, "r²SCAN": 11}, "Huang_Rhys_factor": {"HSE06": 39.0, "DD-r²SCAN": 37.0, "HISS": 39.0, "r²SCAN": 36.0}}, {"charge": 1, "net_spin_μB": 1, "structure_in_HSE06": "One Ga lies between the sites, with 2 As at 2.52 to 2.57 Å, 1 Ga at 2.73 Å and 1 Te at 3.05 Å. One Te lies on a 4-fold site of As, with 4 Ga at 2.65 to 3.05 Å. A 4-fold site of Ga is empty, 1.00 Å from the Ga and 2.19 Å from the Te. A 4-fold site of As is empty, 1.74 Å from the Ga and 3.75 Å from the Te. The two empty sites are 2.45 Å apart. Those two atoms are 3.05 Å apart.", "relaxation_energy_eV": {"HSE06": 0.47, "DD-r²SCAN": 0.48, "HISS": 0.48, "r²SCAN": 0.45}, "phonon_energy_meV": {"HSE06": 11, "DD-r²SCAN": 12, "HISS": 13, "r²SCAN": 11}, "Huang_Rhys_factor": {"HSE06": 41.0, "DD-r²SCAN": 40.0, "HISS": 36.0, "r²SCAN": 41.0}}], "electron_capture": {"reaction": "Te_As–v_As(+2) + e⁻ → Te_As–v_As(+1)", "centre": "attractive", "energy_released_eV": {"HSE06": 0.7, "DD-r²SCAN": 0.74, "HISS": 0.84, "r²SCAN": 0.57}, "barrier_rests_on_an_extended_curve_in": "DD-r²SCAN and r²SCAN", "barrier_on_the_curves_eV": {"HSE06": "not found, as the level stops moving", "DD-r²SCAN": 0.08, "HISS": "not found, as the level stops moving", "r²SCAN": 0.02}, "Marcus's_barrier_eV": {"HSE06": 0.03, "DD-r²SCAN": 0.04, "HISS": 0.06, "r²SCAN": 0.01}, "emitted_light_eV": {"HSE06": 0.23, "DD-r²SCAN": 0.26, "HISS": 0.36, "r²SCAN": 0.12}, "its_width_at_0_K_eV": {"HSE06": 0.12, "DD-r²SCAN": 0.12, "HISS": 0.12}, "absorbed_light_that_frees_the_carrier_eV": {"HSE06": 1.15, "DD-r²SCAN": 1.19, "HISS": 1.34}, "doubts_on_the_cross_section": "An attractive centre often captures much faster through its hydrogen-like states.", "direct_multiphonon_cross_section_at_300_K_cm²": {"DD-r²SCAN": 4.1e-15, "r²SCAN": 3.6e-14}, "in_HSE06": {"coupling_eV_per_u½Å": 0.0081, "coupling_taken_at": "Te_As–v_As(+1)", "Sommerfeld_factor_at_300_K": 5.9}}, "hole_capture": {"reaction": "Te_As–v_As(+1) + h⁺ → Te_As–v_As(+2)", "centre": "repulsive", "energy_released_eV": {"HSE06": 0.65, "DD-r²SCAN": 0.61, "HISS": 0.88, "r²SCAN": 0.39}, "barrier_on_the_curves_eV": {"HSE06": 0.05, "DD-r²SCAN": 0.03, "HISS": 0.14, "r²SCAN": 0.0}, "Marcus's_barrier_eV": {"HSE06": 0.02, "DD-r²SCAN": 0.01, "HISS": 0.08, "r²SCAN": 0.0}, "emitted_light_eV": {"HSE06": 0.2, "DD-r²SCAN": 0.16, "HISS": 0.38}, "its_width_at_0_K_eV": {"HSE06": 0.14, "HISS": 0.17}, "absorbed_light_that_frees_the_carrier_eV": {"HSE06": 1.12, "DD-r²SCAN": 1.09, "HISS": 1.36, "r²SCAN": 0.84}, "direct_multiphonon_cross_section_at_300_K_cm²": {"HSE06": 1.2e-15, "DD-r²SCAN": 1.7e-15, "HISS": 4.6e-17, "r²SCAN": 3.3e-15}, "its_range_among_the_hybrids_in_decades": 1.6, "in_HSE06": {"coupling_eV_per_u½Å": 0.0083, "coupling_taken_at": "Te_As–v_As(+2)", "Sommerfeld_factor_at_300_K": 0.13, "coefficient_at_300_K_cm³_per_s": 1.8e-08, "cross_section_cm²": {"150 K": 2.6e-16, "450 K": 2e-15}, "its_activation_energy_near_300_K_eV": 0.04}}, "agreement_between_methods": {"the_level_lies": {"in the gap's lower half": "HSE06, DD-r²SCAN and r²SCAN", "in the gap's upper half": "HISS"}, "the_lower_barrier_on_the_curves_is": {"the hole's": "DD-r²SCAN", "neither, within 0.05 eV or both too high": "r²SCAN"}, "the_electron's_capture_is": {"inverted": "HSE06, DD-r²SCAN, HISS and r²SCAN"}, "the_hole's_capture_is": {"inverted": "HSE06, DD-r²SCAN and HISS", "not inverted": "r²SCAN"}, "range_of_λ_among_the_hybrids_as_percent_of_its_mean": 7}, "atoms_in_HSE06": {"orbital_that_takes_the_carrier": "By Löwdin's projections at x = 0.5 and one k-point, which can make like atoms differ, it has 39% on Ga7 (mostly p) and 7% on Ga1 (mostly p), and 12% on the half of the atoms that is furthest from the defect.", "bonds_and_near_distances_that_change_most_Å_from_+2_to_+1": ["Ga7–Ga1 4.123 → 3.411", "Ga7–Ga6 4.762 → 4.216", "Ga7–Ga2 4.281 → 3.828", "Ga1–Te1 2.945 → 3.051", "Ga7–As3 2.396 → 2.495", "Ga2–Ga1 2.829 → 2.733", "Ga7–As4 2.392 → 2.479", "Ga7–As2 2.402 → 2.476", "As1–Ga1 2.509 → 2.567"], "shortest_distances_between_a_vacancy's_neighbours_Å": ["Ga–Ga 2.83 → 2.73 (4.01 in the perfect crystal)", "Ga–Ga 4.12 → 3.41 (4.01 in the perfect crystal)", "Ga–Ga 4.08 → 4.02 (4.01 in the perfect crystal)", "Ga–Ga 4.28 → 3.83 (4.01 in the perfect crystal)", "Ga–Ga 4.24 → 4.27 (4.01 in the perfect crystal)", "Ga–Ga 4.76 → 4.22 (4.01 in the perfect crystal)"], "columns": "atom | place at x = 0, in Å from the defect's middle | move to x = 1, in Å | moments at x = 0 and 1, in μB | Bader charges likewise", "nearest_atoms": ["Te1 | -1.32 0.04 1.32 | 0.00 -0.01 0.01 | 0.00 0.01 | -0.59 -0.59", "Ga1 | 0.51 1.43 -0.52 | 0.15 -0.06 -0.05 | 0.00 0.07 | 0.46 0.46", "Ga2 | 2.51 1.41 -2.52 | 0.03 0.05 -0.03 | 0.00 0.07 | 0.61 0.63", "Ga3 | -0.01 -1.52 3.03 | 0.00 -0.04 -0.01 | 0.00 0.00 | 0.80 0.80", "Ga4 | -3.03 -1.52 0.01 | 0.01 0.00 0.01 | 0.00 0.00 | 0.80 0.80", "Ga5 | -2.98 1.47 2.98 | 0.01 -0.02 0.00 | 0.00 0.00 | 0.80 0.79", "Ga6 | -0.35 -1.69 -3.00 | 0.03 -0.01 0.04 | 0.00 0.01 | 0.74 0.74", "Ga7 | 3.02 -1.72 0.37 | -0.41 0.36 -0.31 | 0.00 0.33 | 0.76 0.54", "As1 | -1.44 2.77 -1.35 | 0.05 -0.05 0.03 | 0.00 0.02 | -0.81 -0.80", "As2 | 1.31 -2.93 1.54 | 0.04 0.03 -0.02 | 0.00 0.07 | -0.80 -0.80", "As3 | 4.18 -2.91 -1.35 | -0.08 0.08 0.07 | 0.00 0.05 | -0.80 -0.80", "As4 | 4.20 0.00 1.54 | -0.05 -0.05 -0.05 | 0.00 0.05 | -0.80 -0.80"]}, "curves_in_HSE06": {"columns": "x | Q in u½Å | the cell's energy in eV above its own minimum, of Te_As–v_As(+2) | of Te_As–v_As(+1). Brackets mark a point that the curve leaves out, as one charge's electrons are changing their state there or before it, and a dash one that wasn't obtained.", "points": ["-1.90 | -11.45 | 2.389 | –", "-1.42 | -8.59 | 1.335 | –", "-0.95 | -5.72 | 0.573 | (1.004)", "-0.47 | -2.86 | 0.135 | 0.731", "0.00 | 0.00 | 0.000 | 0.455", "0.17 | 1.01 | 0.015 | 0.344", "0.33 | 2.01 | 0.057 | 0.233", "0.50 | 3.02 | 0.124 | 0.136", "0.67 | 4.02 | 0.211 | 0.062", "0.83 | 5.03 | 0.315 | 0.016", "1.00 | 6.03 | 0.434 | 0.000", "1.47 | 8.89 | 0.838 | 0.119", "1.95 | 11.75 | 1.362 | 0.487", "2.42 | 14.62 | (2.151) | 1.222", "2.90 | 17.48 | – | 2.658"]}, "host_crystal": {"primitive_cell_Å": ["2.8340 -2.8341 0.0000", "-2.8340 0.0000 -2.8340", "2.8340 2.8341 0.0000"], "supercell_matrix": [[3, 6, 3], [3, 0, 3], [3, 0, -3]], "nearest_image_Å": 17, "means_over_directions_in_r²SCAN": {"optical_permittivity": 11.67, "static_permittivity": 13.6, "mean_longitudinal_optical_phonon_meV": 36}, "masses_of_one_band_and_valley_in_HSE06": {"electron": {"density_of_states": 0.061, "harmonic_mean": 0.061}, "hole": {"density_of_states": 0.58, "harmonic_mean": 0.13}}}, "notes_on_the_results": {"notes_with_values_in_HSE06_unless_they_name_another_method": ["Te_As–v_As(+1) is never the lowest charge (a negative U), by at least 0.14 eV: +2 and 0 are equal at 0.50 eV from the valence band's edge.", "In HSE06 and HISS the level stops moving along the line before it reaches the conduction band. An excited state, which an extended curve may follow, or other motions could still take it there, so this doesn't show that electrons are captured slowly.", "In HSE06, DD-r²SCAN and r²SCAN an atom moves by over 0.6 Å, so one straight vibration describes the change only roughly.", "In this host bonds that should be equal can come out slightly unequal. "]}, "run_times": ["HSE06 relaxation and search for lower electronic states in our DFT code, 3 runs (215 atoms): 25 to 47 s each on one H100.", "HSE06 in our DFT code: both charges' relaxations, the points of both curves, and the searches for lower electronic states (215 atoms): 261 s on one H100.", "HSE06 relaxation of the perfect supercell, and band edges in the primitive cell, in our DFT code (216 atoms): 13 s on one H200.", "HSE06 electron–phonon couplings with the band edges in our DFT code (215 atoms): 176 s on one H100.", "DD-r²SCAN in our DFT code: both charges' relaxations, the points of both curves, and the searches for lower electronic states (215 atoms): 358 s on one H100.", "DD-r²SCAN relaxation of the perfect supercell, and band edges in the primitive cell, in our DFT code (216 atoms): 17 s on one H100.", "HISS in our DFT code: both charges' relaxations, the points of both curves, and the searches for lower electronic states (215 atoms): 396 s on one H100.", "HISS relaxation of the perfect supercell, and band edges in the primitive cell, in our DFT code (216 atoms): 24 s on one H100.", "r²SCAN in our DFT code: both charges' relaxations, the points of both curves, and the searches for lower electronic states (215 atoms): 2,179 s on 32 vCPUs (AMD EPYC 9755).", "r²SCAN relaxation of the perfect supercell, and band edges in the primitive cell, in our DFT code (216 atoms): 34 s on 32 vCPUs (AMD EPYC)."]}